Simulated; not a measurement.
{"formula": "NaCe2N3", "space_group": "Immm", "property": "refractive index and optical absorption", "method": {"name": "r²SCAN by independent particles, moved to HSE06's gap, without excitons, local fields, phonons or spin–orbit coupling", "program": "dft", "known_error": "In our tests on 54 crystals with direct gaps over 1.2 eV, it missed the refractive index measured below the gap by 3% on average, while Abbe numbers were about a quarter too high, and absorption near the edge was often only half the measured."}, "notes": ["r²SCAN misplaces the f levels of Ce, so the transitions from or to them are unreliable.", "The onsets share the error of HSE06's gap. In our three tests on gaps that end in an empty f level, HSE06 without spin–orbit coupling lay 0 to 1.1 eV above the measured optical gap.", "Coordinates of k are in the reciprocal axes of the conventional cell.", "The remaining notes are on the crystal's structure and ground state.", "The gap in r²SCAN is typically 20 to 30% too narrow, by our tests."], "values": {"refractive_index_at_long_wavelengths": 2.82, "electronic_permittivity": 7.93, "refractive_index_at_589_nm": 3.19, "refractive_index_at_589_nm_by_polarisation": {"along a": 3.39, "along b": 3.03, "along c": 3.15}, "birefringence_at_long_wavelengths": 0.275, "birefringence_at_589_nm": 0.359, "abbe_number": null, "onset_of_direct_absorption_at_1_per_μm_eV": 2.54, "onset_above_band_gap_eV": 0.32, "onset_of_direct_absorption_at_10_per_μm_eV": 2.75, "direct_absorption_at_589_nm_per_μm": 0, "efficiency_of_an_ideal_solar_cell_0.5_μm_thick_by_direct_absorption_percent": 10.4}, "structure": {"cell": {"a": 3.595, "b": 4.758, "c": 10.944}, "sites": [["Na", "2a", 0, 0, 0], ["Ce", "4i", 0, 0, 0.3407], ["N", "2d", 0.5, 0, 0.5], ["N", "4j", 0.5, 0, 0.2064]], "relaxed_in": "r²SCAN", "starting_structure": "a calculated one, made by putting other elements into a structure from the Materials Project or the Crystallography Open Database and relaxing it with the learned potential PET-OMat"}, "ground_state": {"method": "r²SCAN", "program": "dft", "energy_above_hull_meV_per_atom": 0, "magnetic_order": "none"}, "notes_on_the_results": {"notes": ["Every transition is moved up by 1.00 eV, which makes the least direct gap 2.46 eV, as in HSE06. The band gap in HSE06 is 2.21 eV, and without phonons nothing is absorbed between the two.", "The transition across r²SCAN's least direct gap, at the zone-boundary point k = (0.5, 0.5, 0), is weak: its Kane energy 2|p|²/m is 0.04 eV, as a mean over polarisations (0.12 along a, 0.01 along b and 0.00 along c). No transition at that point up to 3.0 eV higher has a mean Kane energy of 1 eV.", "Some polarisation reaches 1 per μm at 2.48 eV, and at 2.59 eV all of them do, a spread of 0.11 eV. By axis, it is first reached at 2.48 eV along a, 2.59 eV along b and 2.57 eV along c.", "Up to 9 eV, the mean ε₂, smoothed by 0.1 eV, has a peak of 12 at 3.5 eV.", "The mean index rises by 0.5562 from 656 to 486 nm, for an Abbe number of 3.9, which doesn't count, since the crystal absorbs at or near those wavelengths.", "Sunlight (AM1.5G) offers 10.4 mA/cm² above the band gap of 2.21 eV, of which a film 500 nm thick on a mirror, with no reflection at its front, absorbs 5.9 by direct transitions. With only the radiative loss of a perfect absorber with that gap, a film's efficiency would be 10.4%."]}, "run_times": {"this_property": ["HSE06 single point with band energies (6 atoms, 243 k-points, bands at 8 k-points): 2.4 min on 16 vCPUs (Intel Xeon).", "r²SCAN single point with independent-particle optics (6 atoms, 200 k-points, 100-point k-mesh for the optics, 69 bands, k·p interpolation between the k-points): 26 s on 4 vCPUs (Intel Xeon).", "r²SCAN single point with independent-particle optics (6 atoms, 200 k-points, 1 k-point for the optics, 33 empty bands): 9 s on 4 vCPUs (Intel Xeon).", "Together these used 40 vCPU-minutes."]}}